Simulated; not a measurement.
{"formula": "AgF3", "space_group": "Im-3", "property": "band gap", "method": {"name": "HSE06, without phonons or spin–orbit coupling", "program": "dft", "known_error": "We have no test on such magnets, and in our tests on 44 magnetic insulators of 3d metals HSE06 missed the measured gap by 0.7 eV on average."}, "notes": ["Whether the gap is direct is judged in the zone of the magnetic cell, which is twice as large as the crystal's primitive cell and folds its bands.", "The remaining notes are on the crystal's structure and ground state.", "r²SCAN can choose the wrong magnetic order, or give one to a crystal that really has none."], "structure": {"cell": {"a": 7.97}, "sites": [["Ag", "8c", 0.25, 0.25, 0.25], ["F", "24g", 0, 0.2086, 0.2859]], "relaxed_in": "r²SCAN", "starting_structure": "a calculated one from the Open Quantum Materials Database"}, "values": {"band_gap_eV": 2.01, "gap_type": "indirect", "least_direct_gap_eV": 2.32, "sizes_of_the_largest_moments_within_atomic_spheres_μB": {"Ag": 0.88}}, "ground_state": {"method": "r²SCAN", "program": "dft", "energy_above_hull_meV_per_atom": 0, "band_gap_eV": 0.54, "magnetic_order": "antiferromagnetic"}, "run_times": {"this_property": ["HSE06 single point with band energies (32 atoms, 3×3×3 k-mesh, bands at 4 k-points, spin-polarised): 51 s on 32 vCPUs (AMD EPYC)."]}}